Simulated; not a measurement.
{"formula": "TaFe2Ni", "space_group": "P4/mmm", "property": "magnetocrystalline anisotropy and orbital moments", "method": {"name": "r²SCAN with spin–orbit coupling, in the projected form, by second variation, summed by tetrahedra, without the spins' canting", "program": "dft", "known_error": "On 20 ferromagnetic metals in our tests, given their measured structures and orders, it had the measured easy direction for 16 and the anisotropy constant within a factor of two for 10, but another order can reverse its sign. r²SCAN has no unique form for spins that can tilt. On 60 random magnets with small cells, in the DFT code but with smearing, older PAW data and coarser k-meshes, the spin–orbit part in its multicollinear form, which we trust less, differed from the projected form's by a median of 21%, and had the other sign for 6."}, "notes": ["The anisotropy field is 2K/M, the magnetic hardness is √(K/μ₀M²), and the bound on the energy product is for a coercivity as large as that field.", "With so heavy an element, second variation can be a third off a self-consistent result.", "The anisotropy is for 0 K, and includes the dipolar energy. We haven't tested the orbital moments against measurements.", "The remaining notes are on the crystal's structure and ground state.", "r²SCAN puts the magnetic metals Cr, Fe and Co too low in energy beside many of their compounds, so one that has been made can seem unstable, most of all where that element is among its competing phases.", "r²SCAN can give a metal moments that are too large, or that the real one lacks, and can choose the wrong order."], "structure": {"cell": {"a": 3.647, "c": 3.743}, "sites": [["Ta", "1a", 0, 0, 0], ["Fe", "2e", 0, 0.5, 0.5], ["Ni", "1c", 0.5, 0.5, 0]], "relaxed_in": "r²SCAN", "starting_structure": "a calculated one from the Alexandria database"}, "values": {"anisotropy_constant_MJ_per_m3": 4.87, "anisotropy_energy_meV_per_magnetic_atom": 0.76, "easy_axis": "c", "direction_is_clear_of_the_k_point_error": true, "anisotropy_field_T": 18, "magnetic_hardness_parameter": 3.68, "bound_on_the_energy_product_kJ_per_m3": 90, "spin_magnetisation_T": 0.67, "orbital_moments_μB": {"spins along c": {"Ta": -0.027, "Fe": 0.05, "Ni": 0.026}, "spins along a": {"Ta": -0.032, "Fe": 0.048, "Ni": 0.005}}}, "ground_state": {"method": "r²SCAN", "program": "dft", "energy_above_hull_meV_per_atom": 122, "magnetic_order": "ferromagnetic"}, "notes_on_the_results": {"notes": ["Spin–orbit coupling is added to the collinear state by second variation. In r²SCAN the spin moments within atomic spheres are Ta −0.50, Fe 2.02, Ni −0.16 μB. The magnetic atoms are taken to be those of Fe.", "The easy axis is c. Spins at right angles to it, along a, cost 0.76 meV per magnetic atom more, so K = 4.87 MJ/m³, to within about 0.09 from the k-points and how they are summed.", "In meV per magnetic atom, the energy along a less that along c is made of +0.81 from spin–orbit coupling in second variation with smearing, −0.01 from removing the smearing and −0.04 from the dipolar fields between the atoms (without a sample's shape). Half the change in each element's spin–orbit energy is Ta +0.47, Fe +0.11, Ni +0.12. That splits what two elements cause together equally between them, and would add up to the first part if second order were exact.", "Orbital moments are means over a site's atoms, projected on orthogonalised (Löwdin) atomic orbitals, in second variation, and positive where parallel to the atom's spin.", "The dipolar part is summed over the spin density of the run without spin–orbit coupling. It leaves out each atom's field on itself, taking an atom to be all the points that lie nearest to it.", "In its projected form, r²SCAN sees the spin density only along the direction that is being tested, so a tilt of the spins away from that direction has no exchange field. Symmetry lets the spins cant when they lie along some of these directions. The projected form leaves out the energy of that canting, which can exceed the whole anisotropy, and reverse its sign.", "The finest k-mesh has 5,488 points. The directions' energies are summed on it by tetrahedra, which have no smearing but converge more slowly with the k-mesh. The density, the spin and orbital moments and the elements' shares have a Gaussian smearing of 0.1 eV. The PAW data and the cutoff, of 561 eV, are the defaults of the DFT code."]}, "run_times": {"this_property": ["r²SCAN single point (4 atoms, 686 k-points, spin-polarised): 9 s on 4 vCPUs (Intel Xeon).", "NumPy and SciPy, dipolar sum over the spin density: 1 s on 4 vCPUs (Intel Xeon).", "r²SCAN single point with force-theorem magnetic anisotropy, continued from the converged state (4 atoms, 686 k-points, 5,488-point k-mesh for the non-self-consistent bands, spin-polarised): 58 s on 4 vCPUs (Intel Xeon).", "Together these used 4.5 vCPU-minutes."]}}